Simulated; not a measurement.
{"material": "amorphous Ba₀.₉Lu₀.₁O₁.₀₅ on 4H-SiC", "family": "amorphous insulators on GaN and silicon carbide", "design": {"channel": "4H-SiC", "host": "Ba", "guest": "Lu", "share": 0.1, "nitrogen": 0}, "what": "one cell of amorphous Ba₀.₉Lu₀.₁O₁.₀₅", "formula": "Ba40Lu4O46", "method": "Quenched from the melt with the learned potential PET-MAD, which also gave the vibrations, and relaxed with its cell in r²SCAN (our DFT code). The gap with vibrations is from one snapshot, so its difference from the gap at rest is noisy. A gap is at Γ. It passes over one filled level for every 20 anions, and up to as many empty ones that are spread over fewer than ten atoms. Our DFT code is version 0.2.0, and VASP is version 6.6.1, in our patched build r10. PET-MAD gives forces in two ways, as the gradient of its energy and by a quicker direct prediction, which needn't agree with it. This cell was quenched with the gradient, and the glasses in the method's own check against measurements with the direct forces. The optical permittivity is from r²SCAN in VASP.", "check_against_measurements": {"summary": "Barriers for holes were compared with 18 photoemission values from three groups, mostly of simple oxides on GaN. A change of insulator within one group's values was 0.63 eV off, against 1.03 eV for predicting no change, but among the metal oxides alone it was hardly better than predicting no change. Barriers for electrons failed the same check (1.6 eV off, no better than no change), and oxynitrides, the interface's own dipole and the other properties are unchecked.", "properties": {"barrier for holes": {"bar": "missed, with an error in a change of 0.63 eV, where 0.5 was allowed and predicting no change gives 1.03", "least_change_taken_as_resolved": "0.65 eV"}}, "failed": {"barrier for electrons": "an error in a change of 1.63 eV, against a bar of 0.50 and 1.60 for predicting no change"}}, "known_limit": "Against 12 measured cases on GaN and SiC, ten of this method's conduction edges were within about 0.8 eV, as often high as low. MgO's was about 3 eV too low, and that of an oxide of Al and Ti 1.5 eV too high. So a change in the barrier for electrons between insulators was no better than predicting none.", "caveats": ["By our own rule, a cell is partly crystallised if its cations' strongest Bragg peak is over half a perfect crystal's. Glassy ones have 0.15 to 0.4 of it, and some lie between.", "The hybrid's gaps of these glasses can miss those of real films by about 2 eV either way. Silica's is 9.9 eV against a measured 8.9 (Afanas'ev and Stesmans, 2000), and MgO's barriers on GaN are 2.3 eV for holes and 0.1 for electrons, against a measured 1.2 and 2.8 (Supardan and colleagues, 2019)."], "quench_ps": 13.8, "partly_crystallised": false, "density_g_cm3": 5.129, "optical_permittivity_zz": 3.436, "gap_ev": {"r2scan": 2.116, "hse06": 3.013, "dielectric_dependent_pbe0": 4.056, "dielectric_dependent_pbe0_with_vibrations": 3.807}, "cations": {"Ba": {"anions_around": 4.525, "median_bond_angstrom": 2.604}, "Lu": {"anions_around": 4.5, "median_bond_angstrom": 2.121}}, "largest_force_left_ev_angstrom": 0.043, "structure_from_learned_potential": {"lattice_angstrom": [[12.998, 0.0, 0.0], [0.0, 12.998, 0.0], [0.0, 0.0, 12.998]], "sites_fractional": [["Ba", 0.64, 0.0917, 0.6776], ["Ba", 0.8732, 0.1591, 0.4052], ["O", 0.642, 0.5447, 0.1395], ["O", 0.0012, 0.1617, 0.886], ["Ba", 0.2991, 0.7664, 0.3504], ["Lu", 0.3592, 0.3485, 0.9547], ["Ba", 0.9875, 0.1863, 0.679], ["O", 0.546, 0.9853, 0.824], ["Ba", 0.8056, 0.8839, 0.1671], ["Ba", 0.9103, 0.4244, 0.239], ["O", 0.9947, 0.3086, 0.3733], ["O", 0.2234, 0.055, 0.3533], ["Ba", 0.7729, 0.6289, 0.9926], ["Ba", 0.6769, 0.3852, 0.0435], ["O", 0.8343, 0.9626, 0.3514], ["O", 0.0578, 0.4923, 0.1427], ["O", 0.1935, 0.2564, 0.6232], ["Ba", 0.5397, 0.8067, 0.8952], ["O", 0.4519, 0.1002, 0.5949], ["O", 0.2281, 0.2956, 0.0302], ["Ba", 0.2869, 0.6223, 0.8863], ["O", 0.9115, 0.9454, 0.0192], ["O", 0.5412, 0.4244, 0.3777], ["O", 0.1784, 0.8111, 0.203], ["O", 0.8672, 0.3358, 0.0713], ["O", 0.1564, 0.7708, 0.9578], ["O", 0.3863, 0.2013, 0.8502], ["O", 0.6003, 0.3573, 0.6753], ["Ba", 0.4956, 0.2882, 0.2308], ["O", 0.3235, 0.3303, 0.3254], ["Ba", 0.1743, 0.4549, 0.6645], ["Ba", 0.9073, 0.6887, 0.3906], ["Ba", 0.0341, 0.6779, 0.1118], ["Ba", 0.9059, 0.9302, 0.5435], ["O", 0.957, 0.5906, 0.9462], ["Ba", 0.46, 0.6083, 0.1363], ["O", 0.8625, 0.697, 0.2027], ["O", 0.8044, 0.2137, 0.5801], ["O", 0.7305, 0.7605, 0.8565], ["Ba", 0.3712, 0.0236, 0.7582], ["O", 0.2483, 0.7989, 0.5404], ["Ba", 0.0112, 0.408, 0.9629], ["Ba", 0.1836, 0.2181, 0.8292], ["O", 0.3538, 0.4773, 0.559], ["O", 0.7202, 0.1725, 0.8767], ["O", 0.3492, 0.4993, 0.0291], ["Ba", 0.7765, 0.3339, 0.776], ["Ba", 0.3652, 0.6686, 0.6155], ["O", 0.36, 0.5826, 0.3079], ["O", 0.1656, 0.0325, 0.7473], ["O", 0.3188, 0.4231, 0.8113], ["O", 0.0496, 0.8288, 0.4451], ["O", 0.0628, 0.5825, 0.4977], ["Ba", 0.5481, 0.1296, 0.9597], ["O", 0.4009, 0.7802, 0.0511], ["Ba", 0.6705, 0.3496, 0.5039], ["Ba", 0.165, 0.2366, 0.4305], ["O", 0.4473, 0.6757, 0.7864], ["Ba", 0.0211, 0.7127, 0.8225], ["Ba", 0.6558, 0.895, 0.4377], ["Ba", 0.8663, 0.1518, 0.0115], ["Ba", 0.4959, 0.9283, 0.1569], ["O", 0.6943, 0.4788, 0.8822], ["Lu", 0.0995, 0.7205, 0.5681], ["Ba", 0.3994, 0.2906, 0.6566], ["O", 0.6544, 0.9427, 0.0501], ["O", 0.4942, 0.3085, 0.0391], ["Lu", 0.2513, 0.8396, 0.0642], ["Ba", 0.068, 0.9478, 0.3014], ["O", 0.4734, 0.8743, 0.3434], ["Ba", 0.4093, 0.0518, 0.4016], ["O", 0.9556, 0.7641, 0.6437], ["Ba", 0.7567, 0.7326, 0.6633], ["O", 0.1746, 0.6519, 0.7076], ["O", 0.7287, 0.7309, 0.4616], ["O", 0.7982, 0.4816, 0.4132], ["O", 0.0215, 0.0841, 0.4982], ["Ba", 0.9492, 0.4309, 0.524], ["Ba", 0.0813, 0.9777, 0.9162], ["Ba", 0.5292, 0.4938, 0.7912], ["Ba", 0.2301, 0.4408, 0.1774], ["O", 0.2415, 0.9951, 0.0342], ["Ba", 0.6603, 0.586, 0.3322], ["Lu", 0.3878, 0.4578, 0.4041], ["O", 0.986, 0.3752, 0.7228], ["O", 0.7245, 0.923, 0.6266], ["Ba", 0.1819, 0.9884, 0.5607], ["Ba", 0.7623, 0.9463, 0.8841], ["O", 0.4443, 0.1071, 0.2108], ["Ba", 0.2597, 0.1383, 0.1542]]}, "structure_after_r2scan": {"lattice_angstrom": [[13.225, -0.056, 0.241], [-0.056, 13.276, -0.226], [0.241, -0.226, 12.786]], "sites_fractional": [["Ba", 0.665, 0.0759, 0.6635], ["Ba", 0.8694, 0.1489, 0.4155], ["O", 0.6367, 0.5899, 0.148], ["O", 0.015, 0.1654, 0.8834], ["Ba", 0.3259, 0.76, 0.3602], ["Lu", 0.3935, 0.3475, 0.9544], ["Ba", 0.9743, 0.1956, 0.6889], ["O", 0.5388, 0.995, 0.8056], ["Ba", 0.8417, 0.9135, 0.151], ["Ba", 0.9459, 0.38, 0.228], ["O", 0.9933, 0.2934, 0.3997], ["O", 0.2339, 0.0439, 0.3916], ["Ba", 0.7763, 0.6635, 0.0099], ["Ba", 0.6906, 0.4102, 0.0838], ["O", 0.806, 0.9676, 0.3498], ["O", 0.0642, 0.4851, 0.1178], ["O", 0.1696, 0.26, 0.6456], ["Ba", 0.502, 0.819, 0.8707], ["O", 0.5037, 0.1562, 0.5663], ["O", 0.3024, 0.2865, 0.0708], ["Ba", 0.269, 0.5918, 0.8901], ["O", 0.9205, 0.9166, 0.9523], ["O", 0.5198, 0.4017, 0.378], ["O", 0.2098, 0.7837, 0.2135], ["O", 0.8553, 0.314, 0.0704], ["O", 0.1805, 0.7648, 0.9692], ["O", 0.409, 0.2167, 0.841], ["O", 0.5901, 0.4114, 0.6897], ["Ba", 0.4706, 0.2916, 0.2088], ["O", 0.296, 0.3309, 0.3216], ["Ba", 0.1259, 0.458, 0.6463], ["Ba", 0.899, 0.6587, 0.3555], ["Ba", 0.0511, 0.6734, 0.1083], ["Ba", 0.9014, 0.91, 0.5229], ["O", 0.9586, 0.6227, 0.943], ["Ba", 0.4598, 0.6376, 0.1338], ["O", 0.8797, 0.738, 0.1764], ["O", 0.7816, 0.2298, 0.5744], ["O", 0.675, 0.7308, 0.8484], ["Ba", 0.3946, 0.0691, 0.721], ["O", 0.2264, 0.7896, 0.5304], ["Ba", 0.9513, 0.4365, 0.9308], ["Ba", 0.1964, 0.2276, 0.837], ["O", 0.3197, 0.4791, 0.5546], ["O", 0.7361, 0.149, 0.8377], ["O", 0.3849, 0.5035, 0.0213], ["Ba", 0.7484, 0.336, 0.7735], ["Ba", 0.336, 0.6626, 0.6249], ["O", 0.3665, 0.5732, 0.3035], ["O", 0.2086, 0.0287, 0.7627], ["O", 0.2928, 0.406, 0.8309], ["O", 0.0254, 0.7927, 0.426], ["O", 0.0211, 0.5662, 0.5091], ["Ba", 0.5661, 0.1304, 0.9476], ["O", 0.4191, 0.825, 0.061], ["Ba", 0.6142, 0.3096, 0.5184], ["Ba", 0.161, 0.2268, 0.4528], ["O", 0.4229, 0.6604, 0.7958], ["Ba", 0.0348, 0.75, 0.834], ["Ba", 0.6613, 0.8628, 0.4357], ["Ba", 0.8564, 0.1438, 0.9864], ["Ba", 0.5352, 0.9393, 0.1665], ["O", 0.7471, 0.4815, 0.9183], ["Lu", 0.0789, 0.708, 0.5577], ["Ba", 0.3949, 0.3451, 0.6744], ["O", 0.688, 0.9748, 0.0446], ["O", 0.538, 0.3151, 0.0182], ["Lu", 0.2601, 0.8473, 0.0773], ["Ba", 0.1047, 0.9212, 0.3079], ["O", 0.4865, 0.8788, 0.3558], ["Ba", 0.4225, 0.056, 0.4083], ["O", 0.9627, 0.779, 0.6529], ["Ba", 0.7731, 0.7137, 0.6606], ["O", 0.1592, 0.6428, 0.6998], ["O", 0.7358, 0.695, 0.4643], ["O", 0.807, 0.4655, 0.3434], ["O", 0.0075, 0.0697, 0.5207], ["Ba", 0.8934, 0.4209, 0.5162], ["Ba", 0.094, 0.9947, 0.9244], ["Ba", 0.5728, 0.546, 0.8372], ["Ba", 0.2393, 0.4501, 0.1662], ["O", 0.1838, 0.9855, 0.1043], ["Ba", 0.6462, 0.5562, 0.3444], ["Lu", 0.3702, 0.4505, 0.4003], ["O", 0.9427, 0.3823, 0.7203], ["O", 0.7299, 0.8968, 0.6277], ["Ba", 0.1646, 0.9726, 0.583], ["Ba", 0.7549, 0.9211, 0.8622], ["O", 0.447, 0.1052, 0.2148], ["Ba", 0.2599, 0.1388, 0.1863]]}, "run_times": ["r²SCAN and HSE06 on the channel's crystal in our DFT code (8 atoms): 8 s on 16 vCPUs (Intel Xeon).", "melt and quench of the insulator on the channel with PET-MAD, 10 runs (264 atoms): 1,181 to 5,324 s each on 16 vCPUs (AMD EPYC).", "r²SCAN relaxation of the stack in our DFT code, 10 runs (360 atoms): 387 to 1,243 s each on 16 vCPUs (AMD EPYC, Intel Xeon).", "melt, quench and vibrations of the glass with PET-MAD, on its energy's gradient, 6 runs (90 atoms): 2,206 to 3,246 s each on 4 vCPUs (AMD EPYC).", "r²SCAN relaxation of the glass in our DFT code, 6 runs (90 atoms): 329 to 1,284 s each on 16 vCPUs (AMD EPYC, Intel Xeon).", "levels of the glass in our DFT code, once with HSE06 and twice with dielectric-dependent PBE0, 6 runs (90 atoms): 403 to 1,013 s each on 16 vCPUs (AMD EPYC, Intel Xeon)."]}